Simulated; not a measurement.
{"material": "amorphous SiO₂/largely crystalline HfO₂ with an oxide layer of 75% Rb and 25% Nb", "family": "dipole layers between amorphous silica and largely crystalline hafnia", "design": {"dopant": "Nb", "codopant": "Rb", "share": 75}, "added_cations_1e14_per_cm2": {"Nb": 1.81, "Rb": 5.44}, "method": "Learned potentials made this structure. NEP89 quenched the two films, and PET-MAD relaxed them, and then, with every mass set to 25 u, melted the middle of the stack at 5000 K, held it at 3200 K for 4.5 ps, cooled it to 1400 K in 9 ps and then to 100 K, and relaxed it. r²SCAN at 500 eV (PAW, Γ point, dipole correction) then relaxed it for up to 12 steps, towards 0.12 eV/Å. Atoms tagged 0 stayed where the potentials put them, and those tagged 2 moved as one body. The undoped stacks' and crystalline oxides' values were calculated beforehand in the DFT code, with the same PAW files. A threshold shift is the vacuum step of a blank, which is the same stack with a layer of HfO₂, less this stack's.", "check_against_measurements": "This method missed its check: for six elements, differences between mean shifts were 0.32 V off, where 0.25 was allowed and predicting no change gives 0.44. That supports a large change's direction, and not its size. The other quantities are unchecked. No measured shift was compared for Nb. No measured shift was compared for Rb.", "limits": "There is no silicon channel, gate metal or fixed charge, and the layer was put at the interface by hand. The potentials have no explicit long-range electrostatics. PET-MAD's energies favour large dipoles more than r²SCAN's do, so it probably exaggerates differences between layers. The slab's free faces can set its gap. The melt's height is fixed by an assumed volume for each oxide, which the added thickness mostly repeats.", "note": "This is one small glass. Its step scatters from glass to glass by 0.6 to 1.2 V, depending on the layer, so only the mean of many is a prediction. A state's shares are as the DFT code divides it among the atoms, and another division would give other shares.", "zero_of_the_shifts": "The blank only adds HfO₂ to HfO₂, which should shift nothing, yet its vacuum step lies 0.26 ± 0.05 V from that of the stack with no layer, for an unknown cause. So the zero of these shifts is unsure by about that much, and those from the blank were mostly more negative than the measured ones.", "threshold_shift_of_all_cells_V": {"mean": -1.664, "standard_error": 0.115, "cells": 126, "mean_from_the_stack_with_no_layer": -1.396}, "r2SCAN": {"vacuum_step_hafnia_less_silica_eV": 1.879, "slab_gap_eV": 2.015, "highest_filled_state_shares": {"O": 0.94, "Si": 0.02, "Hf": 0.02, "Rb": 0.02, "Nb": 0.0}, "lowest_empty_state_shares": {"O": 0.64, "Si": 0.34, "Hf": 0.0, "Rb": 0.02, "Nb": 0.0}, "threshold_shift_V": -3.519, "largest_force_left_eV_per_angstrom": 0.311, "dopants": {"Nb": {"effective_coordination_number": 3.96, "oxygen_bond_angstrom": 1.869, "share_of_its_oxygens_on_Si": 0.22, "share_of_its_oxygens_on_Hf": 0.56}, "Rb": {"effective_coordination_number": 5.36, "oxygen_bond_angstrom": 2.87, "share_of_its_oxygens_on_Si": 0.42, "share_of_its_oxygens_on_Hf": 0.58}}, "Si_O_Si_bridges": 44, "oxygens_on_one_Si": 7, "O_O_bonds": 0}, "HSE06_on_that_structure": {"vacuum_step_hafnia_less_silica_eV": 1.861, "slab_gap_eV": 2.999}, "structure_from_the_learned_potentials": {"cell_angstrom": [10.5, 10.5, 29.0], "elements": "O O Si O Si O Si O O O O Si O Si O O Si O O O O O O Si O O O O Si O O O Si Si Si O O Si O O Si O Si O O Si Si O O Si O Si Si O Si Si O O O O O O O O O O O Si O O Si Si O O Hf Hf O O O Hf Hf O O O O Hf Hf O Hf O Hf Hf O O O O O O O Hf Hf O O O O O O O O O Hf Hf O O O Hf Hf O O Hf O Hf O O O O Hf O Hf Hf O Hf Hf O O O O O Hf O Hf O O O Rb Rb O O Rb Nb O O Rb Nb O O O Rb O Rb", "tags": "0000110011101101010100000011000010000101101100111010111101000110010010101112212211121221222121112122111121111221121212222122211122211222121212211111111111111111", "positions_angstrom": [[2.664, 7.051, 7.232], [5.564, 3.476, 7.703], [6.219, 0.589, 6.733], [2.446, 10.055, 8.643], [4.146, 4.248, 11.561], [7.186, 10.174, 10.33], [6.163, 3.412, 6.203], [1.375, 8.033, 5.199], [7.274, 9.52, 13.112], [6.533, 6.629, 9.764], [9.023, 6.483, 12.476], [8.824, 4.387, 7.021], [8.535, 4.385, 10.845], [6.146, 2.136, 11.81], [7.292, 1.156, 7.845], [0.479, 5.376, 10.977], [5.41, 6.345, 5.709], [3.988, 7.196, 9.562], [6.736, 7.254, 5.4], [0.873, 10.368, 16.302], [0.376, 8.959, 7.451], [8.032, 5.595, 7.701], [9.531, 3.603, 8.261], [0.558, 3.048, 8.283], [3.46, 4.846, 8.282], [6.916, 9.828, 5.999], [5.127, 3.261, 12.45], [6.31, 2.091, 10.178], [0.179, 8.973, 5.852], [4.008, 6.889, 5.015], [3.392, 2.081, 8.304], [5.607, 4.732, 5.386], [1.062, 3.897, 11.177], [7.649, 8.38, 6.191], [3.836, 6.4, 8.159], [9.908, 4.815, 5.88], [5.872, 1.86, 5.736], [0.425, 0.959, 15.205], [5.21, 6.528, 7.308], [0.657, 8.982, 10.272], [8.884, 2.873, 11.301], [7.77, 8.082, 7.801], [5.227, 7.032, 10.621], [9.104, 6.755, 9.775], [9.162, 8.438, 5.553], [3.307, 0.58, 7.681], [7.845, 6.781, 8.78], [4.569, 5.274, 18.45], [10.415, 2.962, 11.914], [0.934, 4.253, 5.775], [4.725, 5.794, 11.625], [4.21, 3.451, 8.567], [7.436, 1.107, 9.509], [5.553, 0.641, 12.156], [1.084, 9.244, 8.837], [6.432, 9.772, 11.761], [0.987, 2.714, 5.153], [4.382, 3.592, 10.138], [1.383, 4.032, 7.304], [1.86, 5.415, 5.142], [4.829, 0.07, 7.429], [1.24, 3.09, 9.75], [8.839, 1.749, 10.082], [2.594, 0.757, 6.226], [7.766, 3.491, 6.221], [7.682, 2.396, 12.354], [0.278, 0.039, 5.346], [2.464, 6.873, 5.612], [5.511, 8.416, 11.451], [0.528, 1.597, 7.535], [9.364, 5.821, 11.112], [1.073, 1.298, 6.005], [4.953, 1.654, 18.383], [2.314, 1.516, 18.073], [9.076, 4.983, 19.738], [2.482, 8.689, 23.564], [1.012, 8.692, 22.17], [1.114, 0.714, 13.805], [8.983, 8.7, 21.963], [2.484, 1.687, 23.563], [6.076, 6.97, 18.557], [7.415, 1.807, 18.216], [4.856, 3.432, 20.295], [1.337, 10.44, 23.985], [10.169, 3.383, 20.402], [2.483, 5.185, 23.561], [10.4, 3.438, 22.448], [2.299, 3.546, 19.58], [7.737, 5.19, 23.548], [3.781, 6.938, 23.934], [5.146, 6.939, 22.458], [3.471, 8.7, 19.812], [3.78, 10.438, 23.939], [7.702, 0.035, 20.005], [4.069, 9.44, 15.215], [5.404, 6.942, 16.608], [8.983, 1.689, 21.966], [5.682, 3.84, 16.553], [1.015, 5.188, 22.165], [5.144, 10.439, 22.461], [3.299, 5.193, 20.003], [2.363, 10.363, 19.966], [10.217, 1.602, 18.31], [10.105, 8.929, 18.258], [3.729, 8.693, 21.978], [4.926, 10.415, 20.276], [7.672, 3.441, 20.041], [9.712, 6.888, 20.254], [10.128, 4.588, 18.063], [6.259, 8.69, 22.165], [5.147, 3.438, 22.458], [1.053, 3.152, 17.757], [6.736, 10.248, 16.449], [6.261, 1.687, 22.171], [7.318, 5.41, 18.596], [10.402, 6.94, 22.447], [9.012, 8.812, 19.835], [9.034, 6.942, 23.916], [6.59, 10.437, 23.983], [7.736, 8.691, 23.55], [8.987, 5.191, 21.963], [4.176, 5.131, 16.524], [1.336, 3.439, 23.985], [9.032, 10.442, 23.926], [3.733, 1.686, 21.977], [2.453, 8.828, 17.82], [0.946, 10.395, 18.34], [2.523, 4.179, 16.788], [7.738, 1.688, 23.554], [10.398, 10.442, 22.451], [3.781, 3.435, 23.934], [6.298, 0.019, 18.591], [8.879, 1.738, 19.812], [6.261, 5.19, 22.164], [6.592, 3.443, 23.979], [1.339, 6.937, 23.979], [2.431, 6.934, 19.834], [9.031, 3.441, 23.919], [6.161, 3.402, 18.641], [3.733, 5.185, 21.978], [3.466, 1.666, 19.749], [1.015, 1.69, 22.169], [6.592, 6.941, 23.978], [3.04, 6.75, 15.752], [6.821, 6.61, 13.977], [0.382, 6.92, 16.768], [2.55, 4.007, 11.901], [9.212, 0.688, 14.993], [2.431, 0.64, 11.635], [3.794, 8.307, 16.521], [7.357, 8.435, 18.727], [8.636, 8.337, 15.346], [3.704, 1.597, 15.631], [7.87, 9.881, 15.045], [5.031, 7.034, 20.31], [0.558, 2.458, 15.862], [4.874, 8.826, 18.234], [0.288, 8.498, 13.175], [10.214, 10.477, 20.34], [8.414, 3.26, 15.882]]}, "structure_after_r2SCAN": {"cell_angstrom": [10.5, 10.5, 29.0], "elements": "O O Si O Si O Si O O O O Si O Si O O Si O O O O O O Si O O O O Si O O O Si Si Si O O Si O O Si O Si O O Si Si O O Si O Si Si O Si Si O O O O O O O O O O O Si O O Si Si O O Hf Hf O O O Hf Hf O O O O Hf Hf O Hf O Hf Hf O O O O O O O Hf Hf O O O O O O O O O Hf Hf O O O Hf Hf O O Hf O Hf O O O O Hf O Hf Hf O Hf Hf O O O O O Hf O Hf O O O Rb Rb O O Rb Nb O O Rb Nb O O O Rb O Rb", "tags": "0000110011101101010100000011000010000101101100111010111101000110010010101112212211121221222121112122111121111221121212222122211122211222121212211111111111111111", "positions_angstrom": [[2.664, 7.051, 7.232], [5.564, 3.476, 7.703], [6.219, 0.589, 6.733], [2.446, 10.055, 8.643], [4.173, 4.204, 11.559], [7.199, 10.12, 10.197], [6.163, 3.412, 6.203], [1.375, 8.033, 5.199], [7.481, 9.192, 12.796], [6.552, 6.596, 9.748], [9.246, 6.427, 12.394], [8.824, 4.387, 7.021], [8.579, 4.39, 10.773], [6.193, 2.081, 11.834], [7.292, 1.156, 7.845], [0.561, 5.292, 10.796], [5.41, 6.345, 5.709], [3.997, 7.172, 9.555], [6.736, 7.254, 5.4], [1.042, 9.806, 15.676], [0.376, 8.959, 7.451], [8.032, 5.595, 7.701], [9.531, 3.603, 8.261], [0.558, 3.048, 8.283], [3.46, 4.846, 8.282], [6.916, 9.828, 5.999], [5.141, 3.193, 12.435], [6.303, 2.031, 10.194], [0.179, 8.973, 5.852], [4.008, 6.889, 5.015], [3.392, 2.081, 8.304], [5.607, 4.732, 5.386], [1.108, 3.827, 11.146], [7.649, 8.38, 6.191], [3.836, 6.4, 8.159], [9.908, 4.815, 5.88], [5.872, 1.86, 5.736], [0.553, 0.539, 14.745], [5.21, 6.528, 7.308], [1.007, 8.42, 10.16], [8.913, 2.888, 11.276], [7.77, 8.082, 7.801], [5.244, 6.99, 10.609], [9.151, 6.752, 9.717], [9.162, 8.438, 5.553], [3.307, 0.58, 7.681], [7.859, 6.779, 8.784], [4.816, 4.472, 17.892], [10.423, 2.981, 11.91], [0.934, 4.253, 5.775], [4.766, 5.75, 11.604], [4.21, 3.451, 8.567], [7.446, 1.094, 9.5], [5.735, 0.547, 12.192], [1.237, 9.012, 8.79], [6.52, 9.669, 11.644], [0.987, 2.714, 5.153], [4.43, 3.596, 10.12], [1.383, 4.032, 7.304], [1.86, 5.415, 5.142], [4.829, 0.07, 7.429], [1.254, 3.005, 9.726], [8.838, 1.745, 10.071], [2.594, 0.757, 6.226], [7.766, 3.491, 6.221], [7.713, 2.449, 12.337], [0.278, 0.039, 5.346], [2.464, 6.873, 5.612], [5.463, 8.432, 11.323], [0.528, 1.597, 7.535], [9.492, 5.792, 11.015], [1.073, 1.298, 6.005], [5.049, 0.873, 17.793], [2.391, 0.807, 17.559], [9.117, 4.237, 19.147], [2.604, 7.902, 22.934], [1.134, 7.905, 21.541], [1.174, 0.404, 13.292], [9.105, 7.913, 21.334], [2.606, 0.9, 22.934], [6.19, 6.21, 17.943], [7.509, 1.025, 17.616], [4.976, 2.642, 19.677], [1.459, 9.654, 23.355], [10.297, 2.604, 19.694], [2.606, 4.398, 22.932], [10.522, 2.652, 21.819], [2.406, 2.697, 19.23], [7.859, 4.404, 22.918], [3.904, 6.151, 23.304], [5.268, 6.153, 21.829], [3.591, 7.882, 19.205], [3.902, 9.652, 23.309], [7.811, -0.756, 19.413], [3.997, 8.658, 14.477], [5.459, 6.15, 16.013], [9.105, 0.903, 21.336], [5.664, 3.041, 15.887], [1.137, 4.401, 21.536], [5.266, 9.652, 21.831], [3.437, 4.366, 19.362], [2.48, 9.532, 19.325], [10.279, 0.825, 17.693], [10.216, 8.194, 17.603], [3.851, 7.906, 21.348], [5.034, 9.616, 19.662], [7.748, 2.671, 19.443], [9.813, 6.124, 19.607], [10.134, 3.888, 17.467], [6.381, 7.904, 21.535], [5.27, 2.652, 21.828], [1.086, 2.459, 17.508], [6.755, 9.509, 15.899], [6.383, 0.901, 21.542], [7.441, 4.648, 17.936], [10.524, 6.153, 21.817], [9.137, 8.043, 19.202], [9.156, 6.156, 23.287], [6.713, 9.651, 23.353], [7.858, 7.904, 22.92], [9.109, 4.405, 21.334], [4.228, 4.378, 16.0], [1.458, 2.653, 23.355], [9.154, 9.656, 23.297], [3.855, 0.9, 21.348], [2.541, 8.064, 17.097], [1.051, 9.661, 17.732], [2.573, 3.682, 16.713], [7.86, 0.902, 22.924], [10.52, 9.656, 21.821], [3.903, 2.648, 23.304], [6.39, -0.762, 18.026], [8.952, 0.953, 19.204], [6.383, 4.404, 21.534], [6.714, 2.656, 23.35], [1.461, 6.15, 23.35], [2.577, 6.122, 19.133], [9.153, 2.654, 23.29], [6.253, 2.627, 18.05], [3.855, 4.399, 21.348], [3.589, 0.856, 19.191], [1.137, 0.904, 21.539], [6.715, 6.155, 23.348], [3.146, 5.971, 15.061], [7.148, 5.883, 13.876], [0.598, 6.072, 16.37], [2.582, 3.991, 11.87], [9.346, 0.274, 14.636], [2.908, -0.382, 11.736], [3.877, 7.541, 15.853], [7.473, 7.668, 18.104], [8.905, 7.817, 14.926], [3.82, 0.82, 15.235], [8.114, 9.354, 14.682], [5.159, 6.283, 19.688], [0.758, 1.978, 15.475], [4.959, 8.048, 17.592], [0.882, 7.926, 13.407], [10.335, 9.708, 19.698], [8.567, 2.783, 15.439]]}, "run_times": ["melt and quench of 2 cells with the learned potential PET-MAD, 64 runs (160 atoms): 2,134 to 6,205 s each on 4 vCPUs (AMD EPYC, Intel Xeon).", "r²SCAN relaxation, 126 runs (160 atoms): 122 to 906 s each on 16 vCPUs (AMD EPYC, Intel Xeon).", "HSE06 single point, 4 runs (160 atoms): 405 to 897 s each on 16 vCPUs (AMD EPYC, Intel Xeon)."]}